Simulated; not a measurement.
{"guest": "F", "face": "ZrSi₂(021)", "about": "F in place of Zr, from the face inwards. That bears on whether it gathers at the face of a growing film of ZrSi2, or is buried in it. The face was cut from the crystal with a = 3.70, b = 14.79, c = 3.67 Å, with Si outermost.", "method": "Plane-wave PAW DFT in VASP 6.6.1, with its usual datasets at 450 eV. rev-vdW-DF2 made the structures, from the proposals of the learned potential PET-MAD. RPBE, BEEF-vdW and r²SCAN+rVV10 are single points on those, with all lengths scaled to each one's own lattice. The face is an ideal one, in a small cell with no other defect, and energies are electronic unless they say otherwise. The slab is Zr16Si32, 12.2 Å thick with its lowest 16 atoms held, in a cell of 0.61 nm² by 25.7 Å. Its k-mesh is 3×3 for structures and 4×5 shifted for energies, which are extrapolated from a Gaussian smearing of 0.2 eV, and have a dipole correction. The slab's runs have no spin, and each state was tested for a magnet from one start in rev-vdW-DF2. Against rev-vdW-DF2's, lengths are +0.7% in RPBE, +0.0% in BEEF-vdW, -0.2% in r²SCAN+rVV10. The guest is counted from HF less ½ H2, in the gas, and the atom that it replaces from solid Zr, which needn't be in equilibrium with this compound.", "search": "One Zr atom was replaced in each of 3 of its planes. At each site, PET-MAD relaxed 32 starts up to 1.5 Å off the site, and DFT the lowest one or two that stayed within 2.4 Å of it and left the other atoms on theirs. Any structure in which whole planes of the film had slid was set aside, even if lower, since these values are for the unfaulted film. The guest may be lower between the atoms, on top of the face, or where a neighbour has filled the site, none of which is sought here, and nor is any barrier.", "known_errors": ["Our check against measurements, mostly quoted ones, had only lone atoms in pure metals, with no halogen and only two on a lattice site. It added the interstitials' zero-point energies. For the deepest H's energy against the enthalpy of solution in the bulk, in 14 cases (H), rev-vdW-DF2 was off by a mean 0.11 eV (24% of their mean size), and by 21% in the changes between them, which met our mark. The first figure is 42% in RPBE, 52% in BEEF-vdW and 23% in r²SCAN+rVV10. For the face's state against the deepest, beside the enthalpy of segregation, in 15 cases (C, S, Si and H), rev-vdW-DF2 was off by a mean 0.29 eV (23% of their mean size), and by 56% in the changes between them, which missed our mark. The first figure is 25% in RPBE, 25% in BEEF-vdW and 30% in r²SCAN+rVV10. Those on a lattice site were off by 0.70 eV (50%) and 0.75 eV (79%), against measurements that we had marked beforehand as weak.", "In random samples, the differences between a case's states and tops moved by a mean 0.01 eV (1% of their mean size) and at most 0.10 eV, in 174 cases, with two more k-points each way in rev-vdW-DF2. Lone atoms' formation energies then moved by a mean 0.01 eV (1% of their mean size) and at most 0.14 eV, in 171 cases. The Bader charges' grid wasn't tested.", "Our DFT code, a second code with its own datasets, differed on the energies between states and tops by a mean 0.02 eV (1% of their mean size) and at most 0.14 eV, in 122 cases, and in r²SCAN+rVV10 by a mean 0.02 eV (1% of their mean size) and at most 0.15 eV, in 122 cases. It didn't repeat the formation energies.", "On lattice sites, a larger slab moved those differences in rev-vdW-DF2 by a mean 0.11 eV (13% of their mean size) and at most 0.53 eV, in 18 cases, and the formation energies by a mean 0.09 eV (5% of their mean size) and at most 0.59 eV, in 20 cases.", "Between the atoms, a larger slab moved those differences in rev-vdW-DF2 by a mean 0.08 eV (4% of their mean size) and at most 0.37 eV, in 9 cases, and the formation energies by a mean 0.05 eV (4% of their mean size) and at most 0.20 eV, in 9 cases.", "With three times the starts, on the same potential, 1 of 119 states and 1 of 15 tops were new or over 0.05 eV lower."], "sites": [{"site_under_the_outermost_atoms_Å": 1.1, "the_guest_lies": "beside or over the vacancy, rather than in it", "formation_energy_eV": {"rev-vdW-DF2": 4.2, "RPBE": 4.52, "BEEF-vdW": 4.3, "r²SCAN+rVV10": 4.45, "range": "0.32 eV, 7% of their mean size", "signs": "agree"}, "energy_over_that_at_4.6_Å_eV": {"rev-vdW-DF2": -0.32, "RPBE": -0.24, "BEEF-vdW": -0.39, "r²SCAN+rVV10": -0.36, "range": "0.15 eV, 46% of their mean size", "signs": "agree"}, "in_rev-vdW-DF2": {"move_off_the_site_Å": 1.6, "height_over_the_clean_face's_outermost_atoms_Å": -2.69, "nearest_neighbours_Å": {"Si": [1.71]}, "bader_charge_e": -0.92, "largest_move_of_a_film_atom_Å": 0.39, "it_and_its_neighbours_Å": "F 0.00 0.00 -2.69; Si -1.07 -0.26 -3.99"}}, {"site_under_the_outermost_atoms_Å": 4.3, "the_guest_lies": "beside or over the vacancy, rather than in it", "formation_energy_eV": {"rev-vdW-DF2": 4.82, "RPBE": 5.0, "BEEF-vdW": 4.94, "r²SCAN+rVV10": 4.92, "range": "0.18 eV, 4% of their mean size", "signs": "agree"}, "energy_over_that_at_4.6_Å_eV": {"rev-vdW-DF2": 0.3, "RPBE": 0.23, "BEEF-vdW": 0.25, "r²SCAN+rVV10": 0.11, "range": "0.19 eV, 85% of their mean size", "signs": "agree"}, "in_rev-vdW-DF2": {"move_off_the_site_Å": 1.95, "height_over_the_clean_face's_outermost_atoms_Å": -3.08, "nearest_neighbours_Å": {"Si": [1.71], "Zr": [2.2]}, "bader_charge_e": -0.92, "largest_move_of_a_film_atom_Å": 0.65, "it_and_its_neighbours_Å": "F 0.00 0.00 -3.08; Si -1.17 -0.26 -4.30; Zr 0.03 0.00 -0.88"}}, {"site_under_the_outermost_atoms_Å": 4.6, "the_guest_lies": "beside or over the vacancy, rather than in it", "formation_energy_eV": {"rev-vdW-DF2": 4.52, "RPBE": 4.77, "BEEF-vdW": 4.69, "r²SCAN+rVV10": 4.82, "range": "0.30 eV, 6% of their mean size", "signs": "agree"}, "in_rev-vdW-DF2": {"move_off_the_site_Å": 1.25, "height_over_the_clean_face's_outermost_atoms_Å": -3.9, "nearest_neighbours_Å": {"Si": [1.73]}, "bader_charge_e": -0.92, "largest_move_of_a_film_atom_Å": 0.62, "it_and_its_neighbours_Å": "F 0.00 0.00 -3.90; Si 1.37 -1.02 -3.61"}}], "doubts": ["Some of these results are doubtful; see the notes after them."], "notes_on_the_results": {"doubts": ["The state at 1.1 Å isn't the lowest that was found. A structure with the guest over 2.4 Å from the site lies 2.23 eV lower, in rev-vdW-DF2 on the structures' mesh, and such structures weren't sought for themselves."]}, "run_times": ["rev-vdW-DF2 single points on a crystal at several volumes in VASP, 2 runs (2 to 6 atoms): 289 to 877 s each on 16 vCPUs (AMD EPYC, Intel Xeon).", "RPBE single points on a crystal at several volumes in VASP, 2 runs (2 to 6 atoms): 52 to 248 s each on 16 vCPUs (Intel Xeon).", "BEEF-vdW single points on a crystal at several volumes in VASP, 2 runs (2 to 6 atoms): 356 to 932 s each on 16 vCPUs (Intel Xeon).", "r²SCAN+rVV10 single points on a crystal at several volumes in VASP, 2 runs (2 to 6 atoms): 272 to 2,069 s each on 16 vCPUs (AMD EPYC).", "a search with the learned potential PET-MAD, 4 runs (48 atoms): 36 to 65 s each on 16 vCPUs (AMD EPYC).", "rev-vdW-DF2 relaxation of a slab in VASP, with the learned potential PET-MAD choosing the steps, 8 runs (48 atoms): 283 to 714 s each on 16 vCPUs (AMD EPYC, Intel Xeon).", "rev-vdW-DF2 single point on a slab in VASP, with Bader's charges by critic2, 6 runs (48 atoms): 269 to 492 s each on 16 vCPUs (AMD EPYC, Intel Xeon).", "RPBE, BEEF-vdW and r²SCAN+rVV10 single points on a slab in VASP, 4 runs (48 atoms): 1,363 to 1,975 s each on 16 vCPUs (AMD EPYC, Intel Xeon).", "rev-vdW-DF2 test for spin in VASP, 4 runs (48 atoms): 687 to 2,640 s each on 16 vCPUs (AMD EPYC, Intel Xeon).", "rev-vdW-DF2 relaxation of a molecule, and its single points in four functionals, in VASP, 2 runs (2 atoms): 132 to 278 s each on 16 vCPUs (AMD EPYC, Intel Xeon)."]}